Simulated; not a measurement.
{"material": "amorphous Ta₀.₆Zr₀.₄O₂.₃ on GaN", "family": "amorphous insulators on GaN and silicon carbide", "design": {"channel": "GaN", "host": "Ta", "guest": "Zr", "share": 0.4, "nitrogen": 0}, "what": "one cell of amorphous Ta₀.₆Zr₀.₄O₂.₃", "formula": "Ta18Zr12O69", "method": "Quenched from the melt with the learned potential PET-MAD, which also gave the vibrations, and relaxed with its cell in r²SCAN (our DFT code). The gap with vibrations is from one snapshot, so its difference from the gap at rest is noisy. A gap is at Γ. It passes over one filled level for every 20 anions, and up to as many empty ones that are spread over fewer than ten atoms. The optical permittivity is from r²SCAN in VASP.", "check_against_measurements": {"summary": "Barriers for holes were compared with 18 photoemission values from three groups, mostly of simple oxides on GaN. A change of insulator within one group's values was 0.63 eV off, against 1.03 eV for predicting no change, but among the metal oxides alone it was hardly better than predicting no change. Barriers for electrons failed the same check (1.6 eV off, no better than no change), and oxynitrides, the interface's own dipole and the other properties are unchecked.", "properties": {"barrier for holes": {"bar": "missed, with an error in a change of 0.63 eV, where 0.5 was allowed and predicting no change gives 1.03", "least_change_taken_as_resolved": "0.65 eV"}}, "failed": {"barrier for electrons": "an error in a change of 1.63 eV, against a bar of 0.50 and 1.60 for predicting no change"}}, "known_limit": "Against 12 measured cases on GaN and SiC, ten of this method's conduction edges were within about 0.8 eV, as often high as low. MgO's was about 3 eV too low, and that of an oxide of Al and Ti 1.5 eV too high. So a change in the barrier for electrons between insulators was no better than predicting none.", "caveats": ["By our own rule, a cell is partly crystallised if its cations' strongest Bragg peak is over half a perfect crystal's. Glassy ones have 0.15 to 0.4 of it, and some lie between.", "The hybrid's gaps of these glasses can miss those of real films by about 2 eV either way. Silica's is 9.9 eV against a measured 8.9 (Afanas'ev and Stesmans, 2000), and MgO's barriers on GaN are 2.3 eV for holes and 0.1 for electrons, against a measured 1.2 and 2.8 (Supardan and colleagues, 2019)."], "quench_ps": 13.8, "partly_crystallised": false, "density_g_cm3": 6.108, "optical_permittivity_zz": 3.865, "gap_ev": {"r2scan": 4.077, "hse06": 5.161, "dielectric_dependent_pbe0": 6.013, "dielectric_dependent_pbe0_with_vibrations": 5.593}, "cations": {"Ta": {"anions_around": 5.444, "median_bond_angstrom": 1.937}, "Zr": {"anions_around": 6.083, "median_bond_angstrom": 2.093}}, "largest_force_left_ev_angstrom": 0.048, "structure_from_learned_potential": {"lattice_angstrom": [[11.39, 0.0, 0.0], [0.0, 11.39, 0.0], [0.0, 0.0, 11.39]], "sites_fractional": [["O", 0.442, 0.3327, 0.0286], ["Ta", 0.99, 0.8779, 0.2984], ["Ta", 0.9576, 0.0704, 0.5479], ["O", 0.6846, 0.713, 0.5173], ["O", 0.5007, 0.5745, 0.4469], ["O", 0.6746, 0.7669, 0.0893], ["O", 0.5475, 0.7283, 0.843], ["Ta", 0.6866, 0.8751, 0.5642], ["O", 0.901, 0.1812, 0.9531], ["O", 0.1808, 0.6875, 0.5158], ["Zr", 0.7439, 0.0526, 0.3276], ["O", 0.4523, 0.8615, 0.1224], ["O", 0.7594, 0.3409, 0.8084], ["O", 0.3283, 0.0799, 0.0707], ["O", 0.24, 0.7102, 0.2985], ["Ta", 0.665, 0.5698, 0.4195], ["O", 0.5111, 0.1438, 0.9133], ["O", 0.1249, 0.2588, 0.7933], ["Zr", 0.8751, 0.7516, 0.7968], ["O", 0.37, 0.3715, 0.8159], ["O", 0.6336, 0.9645, 0.9619], ["Ta", 0.7567, 0.9212, 0.0516], ["O", 0.2565, 0.9864, 0.3008], ["O", 0.7229, 0.5496, 0.0708], ["Zr", 0.4532, 0.9973, 0.9775], ["O", 0.8326, 0.0549, 0.1273], ["O", 0.9531, 0.3928, 0.673], ["O", 0.021, 0.481, 0.4509], ["Zr", 0.5623, 0.298, 0.87], ["O", 0.4293, 0.5864, 0.0613], ["Ta", 0.5758, 0.2771, 0.3259], ["O", 0.2634, 0.9063, 0.5591], ["O", 0.2092, 0.783, 0.7537], ["O", 0.0276, 0.9572, 0.6557], ["O", 0.759, 0.4741, 0.5285], ["O", 0.7119, 0.3147, 0.0219], ["O", 0.0961, 0.887, 0.1833], ["Ta", 0.1792, 0.704, 0.9099], ["O", 0.2756, 0.5172, 0.4125], ["O", 0.0011, 0.713, 0.3421], ["O", 0.4229, 0.7357, 0.6103], ["Zr", 0.0573, 0.447, 0.0868], ["Ta", 0.4052, 0.7615, 0.7694], ["O", 0.7903, 0.6072, 0.842], ["O", 0.9841, 0.7262, 0.6553], ["Zr", 0.3472, 0.2358, 0.1495], ["Ta", 0.1144, 0.5971, 0.3713], ["O", 0.8472, 0.8255, 0.2089], ["Zr", 0.2803, 0.847, 0.1975], ["O", 0.8162, 0.5793, 0.3217], ["O", 0.3917, 0.9103, 0.8376], ["Ta", 0.5696, 0.8309, 0.25], ["O", 0.0233, 0.7261, 0.8936], ["O", 0.3499, 0.1425, 0.6952], ["Zr", 0.3626, 0.6831, 0.4501], ["O", 0.1206, 0.51, 0.235], ["O", 0.6319, 0.6787, 0.278], ["O", 0.2189, 0.357, 0.07], ["O", 0.2458, 0.2554, 0.3137], ["O", 0.3324, 0.6288, 0.8464], ["Zr", 0.9438, 0.2648, 0.8067], ["Ta", 0.3288, 0.3575, 0.4075], ["O", 0.8967, 0.2351, 0.4791], ["Zr", 0.5751, 0.6341, 0.9909], ["O", 0.067, 0.9007, 0.4501], ["Ta", 0.8289, 0.2246, 0.0975], ["O", 0.923, 0.0305, 0.3411], ["Zr", 0.3365, 0.4625, 0.975], ["Ta", 0.7762, 0.4606, 0.9189], ["O", 0.7299, 0.216, 0.2484], ["Ta", 0.2706, 0.2773, 0.7205], ["Ta", 0.81, 0.653, 0.1789], ["Ta", 0.1138, 0.8176, 0.612], ["O", 0.3768, 0.1078, 0.4697], ["O", 0.6452, 0.901, 0.3884], ["O", 0.9383, 0.4205, 0.937], ["O", 0.5932, 0.4827, 0.8983], ["Ta", 0.9022, 0.3923, 0.5236], ["O", 0.2608, 0.34, 0.5706], ["O", 0.8532, 0.8634, 0.9365], ["Zr", 0.5104, 0.1415, 0.5856], ["O", 0.5649, 0.2536, 0.7024], ["O", 0.648, 0.4261, 0.3285], ["O", 0.238, 0.7969, 0.0258], ["O", 0.479, 0.3028, 0.4732], ["Ta", 0.2388, 0.0297, 0.456], ["O", 0.1117, 0.1277, 0.5065], ["O", 0.9442, 0.5989, 0.1105], ["O", 0.5627, 0.9703, 0.6128], ["O", 0.8057, 0.9864, 0.5144], ["O", 0.6454, 0.9726, 0.1941], ["O", 0.5001, 0.1753, 0.2202], ["O", 0.7612, 0.8493, 0.7057], ["O", 0.4304, 0.8115, 0.341], ["O", 0.6327, 0.1508, 0.4368], ["O", 0.1657, 0.5479, 0.9716], ["O", 0.4307, 0.375, 0.274], ["O", 0.9482, 0.3194, 0.1544], ["O", 0.9107, 0.1441, 0.6851]]}, "structure_after_r2scan": {"lattice_angstrom": [[11.398, 0.14, 0.065], [0.14, 11.389, -0.288], [0.065, -0.288, 11.435]], "sites_fractional": [["O", 0.4411, 0.3366, 0.0294], ["Ta", 0.9892, 0.8726, 0.3049], ["Ta", 0.9712, 0.0732, 0.5339], ["O", 0.6962, 0.7171, 0.5087], ["O", 0.5008, 0.5889, 0.4445], ["O", 0.6755, 0.768, 0.093], ["O", 0.5359, 0.7208, 0.8593], ["Ta", 0.6989, 0.8785, 0.5653], ["O", 0.9004, 0.1749, 0.9476], ["O", 0.1754, 0.6903, 0.5228], ["Zr", 0.747, 0.0514, 0.3241], ["O", 0.4524, 0.8615, 0.1235], ["O", 0.7541, 0.3302, 0.8146], ["O", 0.3309, 0.0902, 0.0683], ["O", 0.2368, 0.7076, 0.3044], ["Ta", 0.6636, 0.5719, 0.4155], ["O", 0.5158, 0.1412, 0.9106], ["O", 0.1202, 0.2577, 0.7852], ["Zr", 0.8669, 0.7429, 0.7952], ["O", 0.3622, 0.365, 0.8183], ["O", 0.6387, 0.9633, 0.9616], ["Ta", 0.756, 0.9191, 0.0537], ["O", 0.2536, 0.982, 0.2928], ["O", 0.7235, 0.5506, 0.0712], ["Zr", 0.4575, 0.001, 0.9803], ["O", 0.8358, 0.0519, 0.1248], ["O", 0.9397, 0.3924, 0.6781], ["O", 0.021, 0.4861, 0.4636], ["Zr", 0.5621, 0.2951, 0.8707], ["O", 0.417, 0.5934, 0.0658], ["Ta", 0.5771, 0.2791, 0.3214], ["O", 0.2745, 0.8865, 0.5362], ["O", 0.2099, 0.7867, 0.759], ["O", 0.0593, 0.9831, 0.657], ["O", 0.7556, 0.4728, 0.521], ["O", 0.7133, 0.3142, 0.0275], ["O", 0.0942, 0.8704, 0.189], ["Ta", 0.1748, 0.6958, 0.9092], ["O", 0.2759, 0.525, 0.4187], ["O", 0.9969, 0.7135, 0.3541], ["O", 0.4283, 0.7353, 0.621], ["Zr", 0.0543, 0.4458, 0.0891], ["Ta", 0.3994, 0.7589, 0.7777], ["O", 0.7867, 0.5967, 0.8363], ["O", 0.979, 0.7538, 0.6531], ["Zr", 0.3466, 0.2458, 0.1509], ["Ta", 0.112, 0.5962, 0.3811], ["O", 0.844, 0.8284, 0.2189], ["Zr", 0.2801, 0.8322, 0.1964], ["O", 0.815, 0.5787, 0.3176], ["O", 0.3929, 0.9131, 0.841], ["Ta", 0.5688, 0.8345, 0.2534], ["O", 0.0205, 0.7016, 0.8734], ["O", 0.3465, 0.1403, 0.6766], ["Zr", 0.3562, 0.6985, 0.4566], ["O", 0.1126, 0.5054, 0.2426], ["O", 0.6295, 0.6795, 0.2738], ["O", 0.2178, 0.3583, 0.0701], ["O", 0.2472, 0.2616, 0.3151], ["O", 0.3229, 0.621, 0.8424], ["Zr", 0.9394, 0.2573, 0.8026], ["Ta", 0.3282, 0.3645, 0.4106], ["O", 0.909, 0.2348, 0.4767], ["Zr", 0.5673, 0.6343, 0.0032], ["O", 0.0634, 0.9101, 0.4566], ["Ta", 0.8306, 0.2233, 0.0947], ["O", 0.9275, 0.0344, 0.3423], ["Zr", 0.3332, 0.4624, 0.9764], ["Ta", 0.7742, 0.4594, 0.9206], ["O", 0.733, 0.2134, 0.2477], ["Ta", 0.2664, 0.2764, 0.7146], ["Ta", 0.8081, 0.6556, 0.1813], ["Ta", 0.117, 0.8296, 0.6219], ["O", 0.3911, 0.0916, 0.454], ["O", 0.6462, 0.9059, 0.3887], ["O", 0.9355, 0.4171, 0.9376], ["O", 0.5887, 0.4806, 0.9071], ["Ta", 0.9025, 0.3938, 0.5262], ["O", 0.2603, 0.3475, 0.5723], ["O", 0.8556, 0.8478, 0.9419], ["Zr", 0.5133, 0.1435, 0.5772], ["O", 0.5574, 0.2563, 0.7012], ["O", 0.6451, 0.4279, 0.3193], ["O", 0.2327, 0.7965, 0.0229], ["O", 0.477, 0.3021, 0.4696], ["Ta", 0.2503, 0.0217, 0.4505], ["O", 0.126, 0.1304, 0.4987], ["O", 0.9455, 0.6021, 0.1116], ["O", 0.5744, 0.9803, 0.6099], ["O", 0.8223, 0.9746, 0.5161], ["O", 0.6439, 0.9746, 0.1946], ["O", 0.5046, 0.1795, 0.2114], ["O", 0.7509, 0.8451, 0.7126], ["O", 0.4278, 0.8122, 0.3393], ["O", 0.6384, 0.1558, 0.4326], ["O", 0.1636, 0.5487, 0.9812], ["O", 0.4296, 0.3798, 0.2765], ["O", 0.9482, 0.3189, 0.152], ["O", 0.9069, 0.1419, 0.6744]]}, "run_times": ["r²SCAN and HSE06 on the channel's crystal in our DFT code (4 atoms): 11 s on 16 vCPUs (Intel Xeon).", "melt, quench and vibrations of the glass with PET-MAD, 6 runs (99 atoms): 1,758 to 2,033 s each on 4 vCPUs (AMD EPYC).", "r²SCAN relaxation of the glass in our DFT code, 6 runs (99 atoms): 160 to 727 s each on 16 vCPUs (AMD EPYC, Intel Xeon).", "levels of the glass in our DFT code, once with HSE06 and twice with dielectric-dependent PBE0, 6 runs (99 atoms): 276 to 419 s each on 16 vCPUs (AMD EPYC, Intel Xeon).", "melt and quench of the insulator on the channel with PET-MAD, 10 runs (276 atoms): 641 to 2,430 s each on 16 vCPUs (AMD EPYC, Intel Xeon).", "r²SCAN relaxation of the stack in our DFT code, 10 runs (366 atoms): 401 to 591 s each on 16 vCPUs (AMD EPYC, Intel Xeon)."]}